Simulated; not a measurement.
{"formula": "CdIn2Te2Se2", "space_group": "P1", "property": "orbital make-up of the electronic states", "method": {"name": "r²SCAN+rVV10, with Löwdin's projections of the states", "program": "our DFT code", "known_error": "In our tests on 61 crystals, our DFT code and VASP agreed within 0.05 eV on a centre and 1 point on a share nine times in ten, but another choice of orbitals often changes a share by 10 to 60% of itself, and typically moves a centre by 0.1 eV, or by 0.3 for an early metal's d and 0.7 for a metal's p."}, "notes": ["Our DFT code projects the states on free atoms' orbitals, made orthogonal by Löwdin's method, and our own script averages over energy, so counts and shares are approximate.", "A shell's centre is the mean energy of the middle 80% of its filled states, over all its element's atoms, and its marks are the means around their 10% and 90% points. Its count includes its share of the bonds, so a formally empty shell has one too.", "In our tests against measurement (in arXiv:1505.05245 and arXiv:2007.11150), r²SCAN put the d states of Zn and Cd 1.6 to 3.2 eV too high.", "Energies are from the valence-band top, and states are counted down to −17 eV. A shell may have gaps between its marks, so its centre is a mean and needn't be a level. Weight in a distant band can pull a mark far out, and the centre too.", "The shares of the highest filled and the lowest empty state are means over any states that are degenerate with them. Those within 0.3 eV can differ, since a flatter band nearby can outweigh that state.", "The rest of the states lies in shells that aren't named, such as most elements' outer s, or in no orbital, as between the atoms. Most metals' empty p shells aren't projected on, so their neighbours' counts and shares take in part of that weight.", "These states are calculated without spin–orbit coupling, which would split In 5p, Se 4p and Te 5p.", "The remaining notes are on the crystal's structure and ground state.", "The gap in r²SCAN+rVV10 is typically 20 to 30% too narrow, by our tests.", "With spin–orbit coupling a gap in r²SCAN+rVV10 is usually too narrow, so it needn't be nearer the real one than the gap without."], "caution": "Some of these results are doubtful; see the notes after them.", "structure": {"cell": {"a": 6.041, "b": 6.134, "c": 7.354, "alpha": 113.79, "beta": 113.86, "gamma": 90.06}, "sites": [["Cd", "1a", 0, 0, 0], ["In", "1a", 0.5021, 0.4724, 0.0065], ["In", "1a", 0.7318, 0.2363, 0.5035], ["Te", "1a", 0.1398, 0.6165, 0.7209], ["Te", "1a", 0.916, 0.8482, 0.2852], ["Se", "1a", 0.3674, 0.3867, 0.2704], ["Se", "1a", 0.5946, 0.0911, 0.7382]], "relaxed_in": "r²SCAN+rVV10", "starting_structure": "a calculated one from the Open Quantum Materials Database"}, "values": {"filled_shells": {"Cd 4d": {"electrons_per_atom": 10.0, "centre_eV": -8.2, "lower_mark_eV": -8.3, "upper_mark_eV": -8.1}, "In 5s": {"electrons_per_atom": 1.1, "centre_eV": -5.85, "lower_mark_eV": -11.8, "upper_mark_eV": -3.8}, "In 5p": {"electrons_per_atom": 1.7, "centre_eV": null, "lower_mark_eV": null, "upper_mark_eV": -1.3}, "Te 5s": {"electrons_per_atom": 1.8, "centre_eV": -10.58, "lower_mark_eV": -11.1, "upper_mark_eV": -6.5}, "Te 5p": {"electrons_per_atom": 4.5, "centre_eV": -1.94, "lower_mark_eV": -4.6, "upper_mark_eV": -0.5}, "Se 4p": {"electrons_per_atom": 4.7, "centre_eV": -2.35, "lower_mark_eV": -4.9, "upper_mark_eV": -0.8}}, "shares_within_0.3_eV_of_the_valence_band_top_percent": {"Te 5p": 64, "Se 4p": 26, "In 5p": 4, "Te 5s": 2, "Cd 4d": 1, "the rest": 3}, "shares_within_0.3_eV_of_the_conduction_band_bottom_percent": {"In 5s": 32, "Te 5p": 19, "Se 4p": 17, "Te 5s": 7, "In 5p": 2, "the rest": 24}, "shares_of_the_highest_filled_state_percent": {"Te 5p": 62, "Se 4p": 28, "In 5p": 4, "Te 5s": 2, "Cd 4d": 1, "the rest": 3}, "shares_of_the_lowest_empty_state_percent": {"In 5s": 34, "Te 5p": 16, "Se 4p": 14, "Te 5s": 8, "In 5p": 1, "the rest": 28}}, "ground_state": {"method": "r²SCAN+rVV10", "program": "our DFT code", "energy_above_hull_meV_per_atom": 9, "magnetic_order": "none"}, "notes_on_the_results": {"notes": ["Part of In 5p lies far down, among the s bands, which pull its lower mark down to −12.0 eV, and can pull its centre too, which comes out at −4.60 eV, so neither is given as a value.", "At the conduction-band bottom the band is so light that few k-points lie near it, so the shares within 0.3 eV of it may be off by 10 points."]}, "run_times": {"this_property": ["Our DFT code, r²SCAN+rVV10 single point with density of states (7 atoms, 100 k-points, 900-point k-mesh for the density of states): 37 s on 16 vCPUs (AMD EPYC)."]}}